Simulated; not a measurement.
{"formula": "Sr2SmSbO6", "space_group": "P2_1/c", "property": "point defect", "of": {"defect": "Li on Sr's site"}, "method": {"name": "DD-RSH-CAM supercell at one k-point, with the atoms held where r²SCAN left them after a search in PBEsol, and corrected for its size", "program": "VASP 6.6.1, with our DFT code for the band gap and the permittivities, and pydefect 0.10.1 for the correction", "known_error": "Four deep acceptors' levels were 0.4 to 1.2 eV deeper than measured."}, "notes": ["Charges from +1 to −1 were calculated, in a supercell of 80 atoms whose images lie 11.7 Å apart. There, at one mean-value k-point, away from Γ, VASP relaxed nine defect structures with PBEsol, and then, with r²SCAN, the best at each charge that the defect held. A relaxation stops, often at its first step in the second functional, once it is predicted to gain under 4 meV more in the first or 8 meV in the second, and that gain is counted. One that runs out of steps may have up to 50 meV left. The size correction (after Kumagai and Oba) uses a static permittivity of 15.8 to 18.6 by axis.", "This Li has no valence electron left to give once the defect's charge is −1, so at +1 the further holes are on the host's atoms. Only the nearest neighbours are listed, so longer bonds may be left out.", "The remaining notes are on the crystal's structure and ground state.", "Sm is calculated as trivalent, with its 4f electrons held in the core, so their moment and levels are left out. Its PAW file is pslibrary's, regenerated with an added f projector that was set by agreement with VASP.", "Sm's empty 4f level may really lie below the conduction band, and narrow the gap.", "The gap in r²SCAN is usually too narrow, unless a real 4f level lies inside it.", "The ground state's values with spin–orbit coupling are our DFT code's without it, plus the changes that VASP finds in r²SCAN, since our DFT code can't add it with our PAW files that hold 4f electrons in the core."], "caution": "Some of these results are doubtful; see the notes after them.", "structure": {"cell": {"a": 5.859, "b": 5.948, "c": 10.159, "beta": 124.89}, "sites": [["Sr", "4e", 0.2602, 0.0388, 0.7503], ["Sm", "2a", 0, 0, 0], ["Sb", "2d", 0.5, 0, 0.5], ["O", "4e", 0.1845, 0.0268, 0.2691], ["O", "4e", 0.2714, 0.6933, 0.0429], ["O", "4e", 0.3582, 0.2276, 0.0473]], "relaxed_in": "r²SCAN", "starting_structure": "a calculated one from the Materials Project"}, "values": {"host_band_gap_eV": 7.16, "stable_charges": [1, 0, -1], "transition_levels": [{"charges": "+1/0", "above_valence_band_eV": 1.69, "below_conduction_band_eV": 5.47}, {"charges": "0/-1", "above_valence_band_eV": 1.91, "below_conduction_band_eV": 5.25}]}, "ground_state": {"method": "r²SCAN", "program": "our DFT code", "energy_above_hull_meV_per_atom": 0, "magnetic_order_without_4f_moments": "none"}, "notes_on_the_results": {"notes": ["VASP then ran DD-RSH-CAM on three of the defect's structures and on the perfect cell, with the atoms held. Those are the states that were stable in r²SCAN or might become so, and the hybrid hasn't tested any other charge. The valence-band top is the perfect cell's highest level, moved by r²SCAN's step from its k-point to the true top, and the gap of 7.2 eV is DD-RSH-CAM's by our DFT code. These values leave out spin–orbit coupling, which hardly changes the ground state's gap. The 4f electrons of Sm are held in the core, so any band edge, level or trapping that they would bring is left out. DD-RSH-CAM's share of exact exchange falls from 100% at short range to 27% at long range, which is the inverse of the crystal's electronic permittivity, and is half way between at 0.3 Å.", "As the Fermi level rises through the gap, the defect's charge goes from +1 to 0, then −1. (+1/0) lies 1.69 eV above the valence-band top and 5.47 eV below the conduction-band bottom. (0/−1) lies 1.91 eV above the valence-band top and 5.25 eV below the conduction-band bottom.", "Counting from the valence-band top, the study from r²SCAN's energies, in HSE06's gap of 5.6 eV, has (+1/0) unsettled at 0.13 eV; (0/−1) at 1.09 eV. That puts (0/−1) 4.54 eV below HSE06's conduction-band bottom. That study's energy at a charge of 0 isn't plain r²SCAN's, whose self-interaction tends to spread a carrier. The trapped hole's energy is taken from its orbital, as calculated in the same structure without that carrier.", "At a charge of −1, it has 4 O at 2.08 to 2.37 Å, where Sr had 8 O at 2.53 to 2.97 Å (of which 5 O are now 3.48 to 3.78 Å away), and lies 1.0 Å off the site. At a charge of 0, with one unpaired electron and 66% of the atoms' spin on one O, it has 4 O at 1.99 to 2.37 Å, where Sr had 8 O at 2.53 to 2.97 Å (of which 5 O are now 3.59 to 3.79 Å away), and lies 1.0 Å off the site. At a charge of +1, it has 4 O at 2.01 to 2.84 Å, where Sr had 8 O at 2.53 to 2.97 Å (of which 4 O are now 3.38 to 3.79 Å away), and lies 0.9 Å off the site, and 2 O atoms have moved 0.8 Å towards the defect's site, and two O have formed a bond of 1.54 Å.", "At a charge of 0, DD-RSH-CAM leaves a force of 1.5 eV/Å, net of any in the perfect cell, on an atom, so that state might gain up to some tenths of an eV by relaxing. With self-interaction taken out, the study in r²SCAN traps a hole 1.09 eV from the valence-band top, at a charge of 0. Methods can differ by half an eV or more on such a carrier, even on one structure.", "The charge 0 is stable by only 0.11 eV, which is within this method's error, so it may not be stable at all. In the study in r²SCAN, the last hole at a charge of +1 is bound hardly more deeply, if at all, than one that traps itself in the perfect crystal, which gains 0.67 eV with its self-interaction avoided. So it may belong or pass to the host, and that charge may not be stable. In our tests on nine oxides of Zn, Cd or main-group metals, DD-RSH-CAM's gap was always wider than the measured one, by 0.7 eV on average. So this gap may be too wide, and levels may lie nearer one edge or both than is given.", "The remaining notes are on the crystal's structure and ground state.", "Learned potentials relaxed some other structures of this formula and put them higher, and DFT didn't calculate them, so one may still be lower."]}, "run_times": {"this_property": ["Our DFT code, r²SCAN DFPT permittivity and Born charges with their ground state (20 atoms, 36 k-points, 144-point k-mesh for the field's response in a reduced basis): 8.5 min on 4 vCPUs (AMD EPYC).", "Our DFT code, RPA@r²SCAN dielectric matrix at one q-point with its ground state (20 atoms, 2 k-points, 1,211 empty bands, 150 eV screening cutoff): 32 s on 16 vCPUs (AMD EPYC).", "Our DFT code, DD-RSH-CAM single point (20 atoms, 24 k-points): 74 s on 16 vCPUs (AMD EPYC).", "Our DFT code, DD-RSH-CAM's screened stand-in single point with band energies (20 atoms, 24 k-points, bands at 3 k-points): 3.2 min on 16 vCPUs (Intel Xeon).", "Our DFT code, r²SCAN single point (20 atoms, 36 k-points): 9 s on 4 vCPUs (Intel Xeon).", "Our DFT code, HSE06 single point with band energies (20 atoms, 24 k-points, bands at 3 k-points): 2.2 min on 16 vCPUs (Intel Xeon).", "Our DFT code, r²SCAN single point with band energies (20 atoms, 64 k-points, bands at 4 k-points): 31 s on 4 vCPUs (Intel Xeon).", "Our DFT code, r²SCAN DFPT Γ-point phonons, permittivity and Born charges with their ground state (20 atoms, 36 k-points, 144-point k-mesh for the field's response in a reduced basis): 7.5 min on 16 vCPUs (AMD EPYC).", "pydefect, finite-size charge corrections, 19 runs: 2 to 4 s each on 4 vCPUs (AMD EPYC), summing to 43 s.", "Its runs, timed or not, include those on the perfect crystal, and the semilocal search for the defect's structures."]}}